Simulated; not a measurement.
{"formula": "AgMgGaSe3", "space_group": "Cm", "property": "band gap", "method": {"name": "HSE06, without phonons or spin–orbit coupling, but for the values that name the coupling", "program": "dft", "known_error": "In our tests on 80 compounds of Cu or Ag, HSE06 missed the measured gap by 0.35 eV on average, and was usually too narrow."}, "notes": ["Coordinates of k are in the reciprocal axes of the conventional cell."], "values": {"band_gap_eV": 1.3, "gap_type": "indirect", "valence_top_at": "zone-boundary point k = (1, 0, 0)", "conduction_bottom_at": "Γ", "least_direct_gap_eV": 1.36, "least_direct_gap_at": "Γ", "band_gap_with_spin_orbit_eV": 1.3}, "structure": {"cell": {"a": 13.703, "b": 4.054, "c": 6.005, "beta": 115.62}, "sites": [["Ag", "2a", 0, 0, 0], ["Mg", "2a", 0.3277, 0, 0.3174], ["Ga", "2a", 0.6592, 0, 0.6696], ["Se", "2a", 0.1669, 0, 0.4378], ["Se", "2a", 0.4983, 0, 0.7187], ["Se", "2a", 0.8185, 0, 0.0542]], "relaxed_in": "r²SCAN+rVV10", "starting_structure": "a calculated one, made by putting other elements into a structure from the Materials Project or the Crystallography Open Database and relaxing it with the learned potential PET-OMat"}, "ground_state": {"method": "r²SCAN+rVV10", "program": "dft", "energy_above_hull_meV_per_atom": 37, "band_gap_eV": 0.74, "magnetic_order": "none"}, "notes_on_the_results": {"notes": ["Spin–orbit coupling doesn't change the gap in r²SCAN on this structure, and so is taken not to change HSE06's."]}, "run_times": {"this_property": ["HSE06 single point with band energies (6 atoms, 135 k-points, bands at 1 k-point): 89 s on 16 vCPUs (Intel Xeon).", "r²SCAN single point, 2 runs (6 atoms): 6 s (64 k-points) and 13 s (243 k-points) on 4 vCPUs (AMD EPYC).", "r²SCAN single point with band energies (6 atoms, 144 k-points, bands at 283 k-points): 16 s on 16 vCPUs (Intel Xeon).", "r²SCAN single point with band energies (6 atoms, 144 k-points, bands at 10 k-points): 20 s on 4 vCPUs (Intel Xeon).", "r²SCAN+SOC single point with band energies (6 atoms, 120 k-points, with a search for the band edges): 54 s on 16 vCPUs (AMD EPYC).", "Together these used 45 vCPU-minutes.", "Of these, the runs added for a study of the band edges with spin–orbit coupling used 21 vCPU-minutes."]}}